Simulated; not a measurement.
{"formula": "Rb3Pm2TmSe6", "space_group": "C2/m", "property": "relaxed structure and formation energy", "method": {"name": "r²SCAN+rVV10", "program": "our DFT code"}, "notes": ["A learned potential took the relaxation's first steps, and DFT finished it. No distortion of lower symmetry was looked for, except any that an order of spins or orbitals brings, so the crystal may be unstable against one.", "The hull is built from a list of measured and predicted phases of these elements, in the same method. Most of those were relaxed by a learned potential and then loosely by DFT, which in a few left the potential's cell as it was.", "The density takes Pm's mass number as 145.", "A label such as Rb1 counts that element's sites, in the structure's order.", "The formation energy is relative to bcc Rb, double hcp Pm, hcp Tm (taken without spin, though weak 5d moments would lower that metal by about 25 meV per atom in r²SCAN with 4f frozen) and trigonal Se.", "Our list of phases has no other structure of this formula, so none was compared.", "Pm and Tm are calculated as trivalent, with their 4f electrons held in the core, so those moments and levels are left out. Their PAW files are pslibrary's, regenerated with an added f projector that was set by agreement with VASP.", "Holding 4f in the core leaves false steps in formation energy from one lanthanide to the next. The energy above the hull mostly cancels these steps. A frozen 4f shell overstates the lanthanides' contraction. In our r²SCAN tests against measured cells, insulators' volumes were typically 2% too large with Pr or Nd and 1 to 2% too small with Dy to Tm, against 0.5% too large with Y, La or Lu. Tm's empty 4f level may really lie below the conduction band, and narrow the gap.", "Promethium has no stable isotope, so this crystal is radioactive.", "The gap in r²SCAN+rVV10 is usually too narrow, unless a real 4f level lies inside it."], "structure": {"cell": {"a": 7.359, "b": 12.747, "c": 8.274, "beta": 107.26}, "sites": [["Rb", "2a", 0, 0, 0], ["Rb", "4g", 0, 0.3309, 0], ["Pm", "4h", 0, 0.1664, 0.5], ["Tm", "2d", 0, 0.5, 0.5], ["Se", "4i", 0.2434, 0, 0.7003], ["Se", "8j", 0.2282, 0.3382, 0.6994]], "relaxed_in": "r²SCAN+rVV10", "before_relaxation": {"source": "a calculated one from the Alexandria database", "space_group": "C2/m", "cell": {"a": 7.443, "b": 12.892, "c": 8.384, "beta": 107.23}, "sites": [["Rb", "2a", 0, 0, 0], ["Rb", "4g", 0, 0.3316, 0], ["Pm", "4h", 0, 0.1665, 0.5], ["Tm", "2d", 0, 0.5, 0.5], ["Se", "4i", 0.2419, 0, 0.6978], ["Se", "8j", 0.2279, 0.3379, 0.6973]]}}, "values": {"formation_energy_eV_per_atom": -2.025, "energy_above_hull_meV_per_atom": 4, "band_gap_eV": 2.2, "gap_is_direct": false, "least_direct_gap_eV": 2.62, "density_g_per_cm3": 5.33, "volume_Å3_per_atom": 30.88, "magnetic_order_without_4f_moments": "none", "dimensions_of_bonding": 3, "is_polar": false, "nearest_neighbours_Å": {"Tm–Se": 2.85, "Pm–Se": 2.95, "Rb–Se": 3.39}, "neighbours": {"Rb1": "6 Se (4 at 3.39 and 2 at 3.46 Å) [RbSe₆ octahedron, angles 75 to 105°]", "Rb2": "6 Se (2 at 3.39, 2 at 3.40 and 2 at 3.45 Å) [RbSe₆ octahedron, angles 75 to 104°]", "Pm": "6 Se at 2.95 Å [PmSe₆ octahedron, angles 84 to 94°]", "Tm": "6 Se (4 at 2.85 and 2 at 2.86 Å) [TmSe₆ octahedron]", "Se1": "1 Tm at 2.86 Å, 2 Pm at 2.95 Å and 3 Rb (2 at 3.40 and 1 at 3.46 Å)", "Se2": "1 Tm at 2.85 Å, 2 Pm at 2.95 Å and 3 Rb (2 at 3.39 and 1 at 3.45 Å)"}, "lowest_mixture_of_other_formulas": [{"formula": "RbPmSe2", "space_group": "R-3m", "share_of_atoms": 0.667, "formation_energy_eV_per_atom": -2.03, "structure_is_by_analogy": true}, {"formula": "RbTmSe2", "space_group": "R-3m", "share_of_atoms": 0.333, "formation_energy_eV_per_atom": -2.028, "structure_is_by_analogy": true}], "energy_above_that_mixture_meV_per_atom": 4}, "notes_on_the_results": {"notes": ["Through its 6 Se, Pm shares edges with 3 Pm and 3 Tm. Through its 6 Se, Tm shares edges with 6 Pm. That count leaves out Rb.", "No moments survive from a start with parallel spins.", "The band gap is indirect, from Γ to the zone-boundary point k = (0, 1, 0). The least direct gap lies at a point near k = (0.5, 0.39, −0.47). Here k is in the reciprocal axes of the conventional cell."], "on_the_method": {"known_error": "On compounds with a large volume per atom in our tests, it missed measured formation enthalpies by 0.06 eV per atom and volumes by 1.7% on average. Its competing phases and elements may have used any of our builds. Put on one zero, their energies agreed within 0.13 meV per atom in nine of ten, but about one magnetic run in fifty ended in another state."}}, "run_times": {"relaxation_and_ground_state": ["The learned potential PET-OMat, first guess at the structure, which DFT may not use (12 atoms): 9 s on 4 vCPUs (Intel Xeon).", "Our DFT code, r²SCAN+rVV10 single point (12 atoms, 3×3×3 k-mesh, spin-polarised): 23 s on 4 vCPUs (Intel Xeon).", "Our DFT code, r²SCAN+rVV10 single point (12 atoms, 108 k-points): 10 s on 16 vCPUs (Intel Xeon).", "Our DFT code, r²SCAN+rVV10 relaxation (12 atoms, 3×3×3 k-mesh, 5 steps): 9 s on 16 vCPUs (Intel Xeon).", "Our DFT code, r²SCAN+rVV10 single point with band energies, 3 runs (12 atoms, 3×3×3 k-mesh): from 5 s (bands at 36 k-points) to 20 s (bands at 51 k-points) on 16 vCPUs, summing to 40 s.", "Together these used 18 vCPU-minutes."]}}